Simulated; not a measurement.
{"formula": "RbSrVSe4", "space_group": "P2_1/m", "property": "refractive index and optical absorption", "method": {"name": "r²SCAN+rVV10 by independent particles, moved to HSE06's gap, without excitons, local fields, phonons or spin–orbit coupling", "program": "dft", "known_error": "In our tests on 54 crystals with direct gaps over 1.2 eV, it missed the refractive index measured below the gap by 3% on average, while Abbe numbers were about a quarter too high, and absorption near the edge was often only half the measured."}, "notes": ["The onsets share the error of HSE06's gap. We have no test on such crystals, and in our tests on other compounds of early transition metals HSE06 was usually wider than the measured gap, mostly an edge of absorption, by 0.4 to 1.0 eV.", "Coordinates of k are in the reciprocal axes of the conventional cell.", "The remaining notes are on the crystal's structure and ground state.", "The gap in r²SCAN+rVV10 is typically 20 to 30% too narrow, by our tests."], "caution": "Some of these results are doubtful; see the notes after them.", "structure": {"cell": {"a": 6.818, "b": 6.969, "c": 9.398, "beta": 108.89}, "sites": [["Rb", "2e", 0.2076, 0.25, 0.4238], ["Sr", "2e", 0.2735, 0.25, 0.9589], ["V", "2e", 0.6933, 0.25, 0.8067], ["Se", "2e", 0.8766, 0.25, 0.056], ["Se", "2e", 0.8991, 0.25, 0.6599], ["Se", "4f", 0.477, 0.5071, 0.7558]], "relaxed_in": "r²SCAN+rVV10", "starting_structure": "a calculated one from the Alexandria database"}, "values": {"refractive_index_at_long_wavelengths": 2.48, "electronic_permittivity": 6.13, "refractive_index_at_589_nm": 3.09, "refractive_index_at_589_nm_by_polarisation": {"at 44° from c": 2.78, "at 25° from a": 3.11, "along b": 3.36}, "birefringence_at_long_wavelengths": 0.136, "birefringence_at_589_nm": 0.577, "abbe_number": null, "onset_of_direct_absorption_at_1_per_μm_eV": 2.14, "onset_above_band_gap_eV": 0.27, "onset_of_direct_absorption_at_10_per_μm_eV": 2.27, "direct_absorption_at_589_nm_per_μm": 0.38, "efficiency_of_an_ideal_solar_cell_0.5_μm_thick_by_direct_absorption_percent": 17.5}, "ground_state": {"method": "r²SCAN+rVV10", "program": "dft", "energy_above_hull_meV_per_atom": 0, "magnetic_order": "none"}, "notes_on_the_results": {"notes": ["Every transition is moved up by 0.63 eV, which makes the least direct gap 1.92 eV, as in HSE06. The band gap in HSE06 is 1.86 eV, and without phonons nothing is absorbed between the two.", "The transition across r²SCAN+rVV10's least direct gap, at a point near k = (0.18, 0, 0), is forbidden or nearly so: its Kane energy 2|p|²/m is under 0.01 eV. The first transition at that point whose mean Kane energy is 1 eV or more lies 2.08 eV higher.", "Some polarisation reaches 1 per μm at 2.11 eV, and at 2.32 eV all of them do, a spread of 0.22 eV. The first polarisation lies along b and the last at 50° from a, 90° apart.", "Up to 9 eV, the mean ε₂, smoothed by 0.1 eV, has peaks of 5.4 at 2.8 eV, 7.3 at 3.9 eV, 5.7 at 4.8 eV and 4.5 at 8.5 eV.", "Light of 589 nm lies above the direct gap, so the index there is the real part of a complex one, which we haven't tested and which can change fast with the wavelength. The mean index rises by 0.3176 from 656 to 486 nm, for an Abbe number of 6.6, which doesn't count, since the crystal absorbs at or near those wavelengths.", "Sunlight (AM1.5G) offers 17.9 mA/cm² above the band gap of 1.86 eV, of which a film 500 nm thick on a mirror, with no reflection at its front, absorbs 12.2 by direct transitions. With only the radiative loss of a perfect absorber with that gap, a film's efficiency would be 17.5%."]}, "run_times": {"this_property": ["HSE06 single point with band energies (14 atoms, 36 k-points, bands at 8 k-points): 33 s on 32 vCPUs (Intel Xeon).", "r²SCAN+rVV10 single point with independent-particle optics (14 atoms, 48 k-points, 24-point k-mesh for the optics, 190 bands, k·p interpolation between the k-points): 3.0 min on 4 vCPUs (Intel Xeon).", "r²SCAN+rVV10 single point with independent-particle optics (14 atoms, 48 k-points, 1 k-point for the optics, 43 empty bands): 78 s on 4 vCPUs (Intel Xeon).", "Together these used 35 vCPU-minutes."]}}